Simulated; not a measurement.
{"material": "amorphous Sb₃₈Ge₂₄Se₃₈", "family": "infrared chalcogenide glasses", "design": {"base": "Se", "second": "Ge", "second_percent": 24, "third": "Sb", "third_percent": 38, "fourth": null, "fourth_percent": 0}, "nominal_atomic_percent": {"Ge": 24.0, "Sb": 38.0, "Se": 38.0}, "method": "One cell of this glass, which learned potentials quenched from the melt and DFT then relaxed. One cell's values scatter about the glass's. The melts were cooled under a load, which was chosen to bring six trial glasses near their measured densities. So fast a quench leaves more disorder than a real glass has, and the composition may really crystallise or unmix. VASP then calculated the cells in r²SCAN+rVV10 at one k-point, without spin. A cell counts as relaxed if no force is over 0.15 eV/Å. A learned potential proposes how the ions follow a strain or a field, and directions in which it slides are pinned. That can leave one cell's modulus a fifth too high. The moduli are Voigt's averages, an upper bound. Neighbours are counted within 0.4 Å of the sum of their covalent radii but not across four-membered rings, and their means are over the atoms. The mean bond length averages each kind of bond's median. The formation energy is from the elements' crystals and molecules, whose runs had their own cutoff and k-meshes, with no correction. The electrons' responses are plain r²SCAN's. The spectrum is of independent electrons on a finer mesh, with the empty bands raised by HSE06's shift. Tauc's line is fitted where α is 100,000 to 400,000 per cm. The index is at 1550 nm, from that spectrum alone. The index leaves out the defects' absorption, below the Tauc gap or under 0.25 eV in r²SCAN. A nearly gapless cell's index can be a fifth from the others'.", "check_against_measurements": {"summary": "Against measurements on chalcogenide films and glasses, this method's mean error, and its root-mean-square error in a change, were: density 3% low and 4% (32 cases, and 1 with no value); Young's modulus 14% low and 20% (32 cases); index 7% high and 11% (18 cases); dielectric constant κ 4% high and 24% (8 cases, and 2 with no value); Tauc gap 22% low and 29% (27 cases). Over amorphous materials of all sorts, they were 1% high and 2% for 50 bond lengths, and 1% high and 13% for 53 coordination numbers. Between like materials the Tauc gap did no better than predicting no change. There were too few cases to judge dielectric constant κ. No formation energy or thermal conductivity was compared.", "properties": {"density": {"bar": "met", "least_change_taken_as_resolved": "10%"}, "Young's modulus": {"bar": "missed, with an error in a change of 20%, against a bar of 13% and 44% for predicting no change", "least_change_taken_as_resolved": "22%"}, "refractive index": {"bar": "missed, with an error in a change of 11%, against a bar of 3.5% and 22% for predicting no change", "least_change_taken_as_resolved": "13%"}, "mean bond length": {"bar": "missed, with an error in a change of 2.7% among films, against a bar of 2% and 22% for predicting no change", "least_change_taken_as_resolved": "4%"}, "mean coordination number": {"bar": "missed, with an error in a change of 13% (15% among films), against a bar of 10% and 69% for predicting no change", "least_change_taken_as_resolved": "17%"}}, "failed": {"Tauc gap, between like materials": "an error in a change of 29%, against a bar of 9% and 24% for predicting no change"}}, "atoms_in_the_cell": {"Ge": 24, "Sb": 38, "Se": 38}, "density_g_per_cm3": 5.362, "youngs_modulus_gpa": 29.964, "mean_coordination": 3.0, "mean_bond_length_angstrom": 2.641, "formation_energy_ev_per_atom": -0.051, "refractive_index": 4.471, "tauc_gap_ev": 0.586, "bulk_modulus_gpa": 23.897, "shear_modulus_gpa": 11.605, "hse06_gap_between_levels_at_gamma_ev": 0.326, "failures": ["It gave no response to a field. Its gap in r²SCAN is under 0.25 eV, which is too narrow for a finite field."], "structure_from_the_learned_potential": {"cubic_cell_side_angstrom": 14.188, "positions_angstrom": {"Ge": [[7.102, 1.383, 4.151], [6.728, 3.911, 3.959], [14.029, 4.772, 0.698], [6.615, 4.1, 0.418], [11.769, 7.269, 11.582], [5.848, 8.667, 6.227], [1.957, 13.398, 4.098], [7.631, 9.773, 3.41], [7.225, 11.733, 4.883], [7.559, 5.087, 12.525], [12.253, 1.909, 2.368], [5.945, 9.274, 1.536], [3.606, 6.291, 0.443], [0.576, 4.475, 11.168], [14.151, 13.845, 7.148], [12.16, 5.156, 4.821], [4.891, 7.251, 12.641], [1.853, 1.525, 9.588], [7.679, 5.504, 2.194], [9.493, 0.8, 6.609], [11.401, 10.955, 12.256], [8.904, 3.458, 11.286], [3.291, 7.395, 9.004], [9.782, 12.35, 1.7]], "Sb": [[2.568, 12.496, 11.367], [4.448, 5.482, 6.121], [4.664, 2.385, 11.701], [13.799, 3.104, 4.341], [0.986, 6.362, 6.27], [5.44, 10.514, 10.193], [10.223, 3.804, 1.91], [3.652, 11.098, 1.432], [1.731, 9.236, 0.414], [0.784, 7.301, 3.544], [14.044, 10.387, 2.301], [10.176, 14.174, 9.789], [12.343, 1.593, 6.645], [1.835, 8.904, 7.309], [2.136, 13.567, 0.433], [5.551, 0.26, 13.596], [10.141, 2.01, 13.122], [8.869, 7.241, 13.315], [12.316, 3.21, 9.2], [13.678, 9.558, 8.917], [8.313, 14.119, 12.038], [12.235, 1.151, 11.342], [12.493, 6.025, 7.245], [5.79, 13.388, 3.267], [6.76, 9.156, 13.11], [3.135, 2.278, 5.717], [8.735, 10.54, 8.665], [2.234, 10.76, 3.926], [13.569, 13.095, 1.357], [11.208, 11.569, 9.655], [9.457, 12.158, 6.366], [11.421, 8.734, 7.244], [0.833, 10.292, 12.044], [11.708, 6.085, 0.875], [11.672, 10.732, 5.044], [1.3, 3.471, 7.744], [3.21, 0.955, 2.491], [5.337, 2.523, 7.732]], "Se": [[4.247, 3.906, 0.186], [9.874, 4.113, 9.204], [2.334, 13.892, 6.476], [6.609, 0.626, 6.493], [12.152, 8.901, 13.318], [9.46, 11.692, 13.41], [3.275, 11.43, 9.05], [5.697, 7.458, 8.321], [4.056, 7.79, 4.949], [5.525, 6.924, 2.04], [1.729, 2.205, 11.872], [7.217, 1.933, 10.45], [9.943, 4.566, 4.413], [4.784, 11.618, 12.474], [1.185, 5.781, 13.164], [2.754, 4.964, 9.475], [13.761, 11.525, 6.69], [6.988, 4.701, 6.217], [7.196, 1.825, 0.775], [13.372, 12.266, 12.71], [13.817, 13.892, 3.906], [0.37, 13.79, 9.514], [7.876, 8.071, 5.151], [7.243, 12.434, 1.333], [5.53, 10.99, 6.423], [4.147, 0.698, 9.517], [13.783, 2.424, 0.491], [4.318, 4.189, 3.817], [13.61, 7.139, 10.144], [9.873, 9.955, 2.638], [11.657, 5.079, 12.484], [7.107, 12.448, 9.561], [12.394, 7.178, 3.488], [1.267, 4.886, 2.653], [5.789, 5.676, 11.082], [3.232, 8.329, 11.215], [9.589, 7.807, 10.83], [9.394, 0.76, 4.076]]}}, "structure_relaxed_by_dft": {"cubic_cell_side_angstrom": 14.264, "positions_angstrom": {"Ge": [[7.064, 1.443, 4.094], [6.708, 4.0, 3.984], [14.127, 4.722, 0.684], [6.688, 4.224, 0.436], [11.889, 7.283, 11.664], [5.863, 8.781, 6.263], [1.79, 13.453, 4.1], [7.697, 9.882, 3.42], [7.221, 11.884, 4.819], [7.671, 5.148, 12.593], [12.15, 1.899, 2.311], [6.058, 9.284, 1.574], [3.484, 6.28, 0.448], [0.632, 4.472, 11.211], [14.17, 13.905, 7.191], [12.203, 5.118, 4.818], [4.914, 7.256, 12.799], [1.907, 1.579, 9.577], [7.547, 5.791, 2.219], [9.409, 0.665, 6.642], [11.525, 10.952, 12.329], [8.956, 3.448, 11.335], [3.337, 7.46, 9.128], [9.895, 12.407, 1.719]], "Sb": [[2.645, 12.616, 11.431], [4.578, 5.525, 6.377], [4.665, 2.528, 11.853], [13.699, 2.917, 4.419], [0.979, 6.415, 6.345], [5.495, 10.602, 10.255], [10.279, 3.881, 1.82], [3.773, 11.023, 1.559], [1.788, 9.269, 0.36], [0.932, 7.173, 3.517], [14.131, 10.491, 2.077], [10.18, 14.186, 9.826], [12.223, 1.457, 6.676], [1.852, 8.945, 7.419], [2.43, 13.576, 0.48], [5.631, 0.407, 13.717], [10.183, 1.975, 13.147], [8.964, 7.326, 13.433], [12.422, 3.122, 9.202], [13.757, 9.574, 9.054], [8.333, 14.165, 12.116], [12.272, 1.129, 11.374], [12.554, 6.103, 7.231], [5.75, 13.514, 3.16], [6.803, 9.173, 13.244], [3.208, 2.234, 5.836], [8.749, 10.608, 8.744], [2.107, 10.785, 3.901], [13.793, 13.22, 1.176], [11.244, 11.622, 9.707], [9.482, 12.138, 6.39], [11.493, 8.763, 7.342], [0.954, 10.345, 12.062], [11.851, 6.104, 0.84], [11.745, 10.738, 5.141], [1.315, 3.59, 7.734], [3.113, 0.98, 2.616], [5.407, 2.507, 7.853]], "Se": [[4.306, 3.923, 0.184], [10.041, 4.174, 9.31], [2.255, 13.877, 6.487], [6.533, 0.62, 6.446], [12.384, 8.899, 13.375], [9.627, 11.801, 13.5], [3.319, 11.498, 9.121], [5.74, 7.574, 8.408], [4.044, 7.766, 5.142], [5.348, 7.041, 2.159], [1.767, 2.232, 11.913], [7.242, 1.932, 10.542], [9.943, 4.819, 4.26], [4.863, 11.733, 12.538], [1.176, 5.804, 13.201], [2.814, 5.05, 9.574], [13.757, 11.57, 6.79], [7.083, 4.748, 6.282], [7.305, 1.961, 0.87], [13.537, 12.295, 12.696], [13.715, 13.765, 3.867], [0.367, 13.953, 9.554], [7.86, 8.144, 5.118], [7.369, 12.6, 1.303], [5.433, 11.096, 6.254], [4.192, 0.729, 9.583], [13.718, 2.398, 0.452], [4.264, 4.222, 4.056], [13.691, 7.136, 10.149], [9.937, 9.948, 2.626], [11.753, 5.086, 12.574], [7.101, 12.54, 9.421], [12.613, 7.138, 3.49], [1.252, 4.708, 2.681], [5.865, 5.756, 11.172], [3.343, 8.437, 11.303], [9.709, 7.871, 10.916], [9.378, 0.833, 4.107]]}}, "run_times": ["melt and quench on a learned NEP in LAMMPS, and an anneal on PET-MAD-S 1.6, 6 runs (100 atoms): 1,178 to 1,282 s each on 4 vCPUs (AMD EPYC).", "r²SCAN+rVV10 relaxation in VASP, 6 runs (100 atoms): 494 to 1,432 s each on 16 vCPUs (AMD EPYC).", "a step, with no result, 4 runs: 110 to 15,462 s each on 16 vCPUs (AMD EPYC, Intel Xeon).", "r²SCAN+rVV10 elastic constants in VASP, 6 runs (100 atoms): 623 to 1,251 s each on 16 vCPUs (AMD EPYC, Intel Xeon).", "HSE06 levels in VASP, 4 runs (100 atoms): 130 to 446 s each on 16 vCPUs (AMD EPYC, Intel Xeon).", "r²SCAN optical spectrum in VASP, 4 runs (100 atoms): 353 to 498 s each on 16 vCPUs (AMD EPYC)."]}